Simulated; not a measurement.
{"material": "amorphous Hf₅₀Mg₅₀ oxynitride with 45% N", "family": "amorphous high-κ oxides", "design": {"base": "Hf", "second": "Mg", "second_percent": 50, "third": null, "third_percent": 0, "fourth": null, "fourth_percent": 0, "nitrogen": 45}, "nominal_atomic_percent": {"Hf": 22.48, "Mg": 22.48, "N": 24.77, "O": 30.28}, "method": "One cell of this glass, which learned potentials quenched from the melt and DFT then relaxed. One cell's values scatter about the glass's. Springs kept the hot anions from pairing. So fast a quench leaves more disorder than a real glass has, and the composition may really crystallise or unmix. VASP then calculated the cells in r²SCAN+rVV10 at one k-point, without spin. A cell counts as relaxed if no force is over 0.15 eV/Å. A learned potential proposes how the ions follow a strain or a field, and directions in which it slides are pinned. That can leave one cell's modulus a fifth too high. The moduli are Voigt's averages, an upper bound. Neighbours are counted within 1.32 times the cation's usual distance to its three nearest anions, and their means are over the cations. The mean bond length averages each kind of bond's median. The formation energy is from the elements' crystals and molecules, whose runs had their own cutoff and k-meshes, with no correction. The electrons' responses are plain r²SCAN's. The spectrum is of independent electrons on a finer mesh, with the empty bands raised by HSE06's shift. Tauc's line is fitted where α is 30,000 to 200,000 per cm, and no gap is given where it ends well below the cells' lowest transitions. The index is at 633 nm, from ε∞ in a finite field, with that spectrum's dispersion.", "check_against_measurements": {"summary": "Against measurements on dense films and bulk glasses of oxides and oxynitrides, this method's mean error, and its root-mean-square error in a change, were: density 1% low and 5% (45 cases); Young's modulus 18% low and 21% (29 cases); index 1% high and 3% (34 cases); dielectric constant κ 3% low and 37% (76 cases); Tauc gap 13% low and 23% (31 cases, and 1 with no value). Over amorphous materials of all sorts, they were 1% high and 2% for 50 bond lengths, and 1% high and 13% for 53 coordination numbers. No formation energy or thermal conductivity was compared.", "properties": {"density": {"bar": "met", "least_change_taken_as_resolved": "12%"}, "Young's modulus": {"bar": "missed, with an error in a change of 21% (23% among films), against a bar of 11% and 64% for predicting no change", "least_change_taken_as_resolved": "26%"}, "refractive index": {"bar": "missed, with an error in a change of 4.1% among films, against a bar of 3.5% and 19% for predicting no change", "least_change_taken_as_resolved": "7%"}, "dielectric constant κ": {"bar": "missed, with an error in a change of 37% (45% among films), against a bar of 15% and 90% for predicting no change", "least_change_taken_as_resolved": "57%"}, "Tauc gap": {"bar": "missed, with an error in a change of 23%, against a bar of 9% and 39% for predicting no change", "least_change_taken_as_resolved": "26%"}, "mean bond length": {"bar": "missed, with an error in a change of 2.7% among films, against a bar of 2% and 22% for predicting no change", "least_change_taken_as_resolved": "4%"}, "mean coordination number": {"bar": "missed, with an error in a change of 13% (15% among films), against a bar of 10% and 69% for predicting no change", "least_change_taken_as_resolved": "17%"}}}, "atoms_in_the_cell": {"Hf": 22, "Mg": 22, "N": 24, "O": 30}, "density_g_per_cm3": 7.018, "youngs_modulus_gpa": 133.043, "mean_coordination": 4.909, "mean_bond_length_angstrom": 2.094, "formation_energy_ev_per_atom": -2.42, "bulk_modulus_gpa": 100.161, "shear_modulus_gpa": 52.026, "failures": [], "structure_from_the_learned_potential": {"cubic_cell_side_angstrom": 10.796, "positions_angstrom": {"Hf": [[7.108, 3.85, 4.48], [0.844, 1.181, 2.997], [2.26, 8.782, 0.695], [9.212, 3.199, 2.302], [2.215, 5.981, 8.988], [0.261, 1.185, 6.118], [10.453, 0.39, 10.747], [2.672, 0.187, 8.969], [9.797, 6.614, 8.236], [9.114, 9.447, 5.306], [6.541, 5.53, 10.425], [5.547, 8.078, 8.515], [8.056, 1.59, 6.985], [6.046, 0.914, 4.496], [10.305, 4.243, 5.186], [1.417, 3.105, 0.526], [8.353, 8.496, 0.382], [0.218, 9.31, 8.024], [3.521, 0.632, 1.646], [7.441, 4.681, 7.645], [5.796, 8.781, 5.421], [7.377, 2.299, 9.933]], "Mg": [[6.094, 2.658, 1.964], [2.274, 4.643, 5.958], [10.371, 3.587, 8.369], [8.181, 10.769, 2.598], [3.011, 8.548, 7.052], [3.037, 8.409, 3.484], [2.754, 10.606, 5.412], [5.101, 0.485, 7.474], [0.796, 7.402, 5.664], [0.242, 6.137, 0.292], [4.394, 2.763, 9.897], [2.177, 3.073, 8.344], [5.693, 8.264, 1.988], [5.794, 10.329, 0.004], [4.991, 5.696, 4.506], [8.559, 6.506, 2.613], [8.051, 9.915, 8.503], [1.139, 5.746, 2.906], [8.537, 6.556, 5.448], [10.637, 8.606, 2.598], [4.676, 3.54, 6.88], [3.395, 2.682, 3.878]], "N": [[8.824, 4.806, 3.745], [1.415, 7.535, 7.84], [4.748, 10.467, 5.619], [6.042, 3.884, 9.184], [7.818, 6.193, 9.043], [4.198, 9.674, 8.653], [7.726, 2.039, 3.13], [4.157, 9.399, 1.112], [1.209, 9.901, 9.974], [9.362, 5.191, 6.843], [6.362, 2.39, 5.962], [2.324, 2.382, 2.181], [6.654, 5.389, 5.825], [7.295, 10.073, 4.493], [9.263, 7.895, 3.978], [9.839, 8.053, 6.698], [4.786, 1.409, 3.038], [0.994, 5.57, 4.839], [1.597, 10.702, 7.19], [8.495, 2.964, 8.355], [9.524, 0.024, 7.163], [10.505, 1.849, 1.311], [0.302, 5.296, 9.238], [1.775, 10.308, 2.175]], "O": [[3.099, 1.359, 10.6], [3.125, 4.709, 7.651], [4.989, 6.608, 9.769], [2.273, 8.707, 5.203], [2.792, 3.999, 10.136], [9.365, 2.414, 5.752], [1.941, 1.426, 4.795], [2.064, 6.925, 10.74], [5.82, 4.38, 3.105], [5.724, 1.583, 0.246], [0.697, 2.132, 9.513], [10.445, 10.785, 4.434], [8.607, 0.589, 10.143], [4.942, 7.65, 3.779], [6.761, 0.769, 8.415], [9.508, 8.655, 9.409], [6.972, 8.816, 7.095], [0.415, 4.621, 1.468], [4.674, 7.571, 6.733], [3.876, 4.113, 5.088], [1.599, 7.603, 2.403], [9.746, 7.21, 1.19], [7.039, 9.642, 1.487], [0.86, 3.145, 6.786], [10.7, 2.891, 3.71], [3.796, 1.928, 8.057], [9.649, 9.877, 1.381], [7.076, 6.927, 1.222], [6.856, 8.99, 9.802], [7.739, 3.698, 0.691]]}}, "structure_relaxed_by_dft": {"cubic_cell_side_angstrom": 10.769, "positions_angstrom": {"Hf": [[6.796, 4.065, 4.313], [0.913, 1.214, 3.088], [2.208, 8.748, 0.757], [9.148, 3.157, 2.275], [2.251, 5.955, 8.978], [0.342, 1.144, 6.218], [10.404, 0.447, 10.674], [2.729, 0.12, 9.021], [9.708, 6.558, 8.21], [9.152, 9.415, 5.351], [6.476, 5.446, 10.329], [5.623, 7.983, 8.453], [8.069, 1.53, 6.867], [6.054, 1.065, 4.495], [10.177, 4.204, 5.13], [1.408, 3.075, 0.566], [8.341, 8.493, 0.409], [0.269, 9.225, 8.058], [3.55, 0.634, 1.658], [7.365, 4.608, 7.482], [5.888, 8.894, 5.351], [7.313, 2.245, 9.794]], "Mg": [[6.183, 2.519, 1.804], [2.234, 4.287, 5.86], [10.308, 3.579, 8.341], [8.17, 10.696, 2.669], [3.073, 8.602, 7.073], [2.976, 8.503, 3.48], [2.776, 10.601, 5.367], [5.068, 0.432, 7.49], [0.972, 7.27, 5.791], [0.228, 6.112, 0.284], [4.341, 2.747, 9.895], [2.141, 3.045, 8.39], [5.636, 8.195, 1.946], [5.756, 10.227, 10.741], [4.719, 6.117, 5.246], [8.441, 6.487, 2.569], [8.054, 9.874, 8.488], [1.151, 5.7, 2.923], [8.51, 6.58, 5.416], [10.53, 8.541, 2.645], [4.655, 3.477, 6.989], [3.869, 3.221, 3.39]], "N": [[8.676, 4.781, 3.687], [1.531, 7.522, 7.858], [4.775, 10.517, 5.61], [5.95, 3.819, 9.042], [7.692, 6.148, 8.92], [4.275, 9.607, 8.634], [7.692, 2.017, 3.097], [4.125, 9.37, 1.018], [1.201, 9.863, 10.016], [9.271, 5.143, 6.788], [6.436, 2.608, 5.911], [2.376, 2.442, 2.229], [6.633, 5.561, 5.718], [7.369, 10.269, 4.66], [8.989, 7.945, 3.918], [9.932, 7.953, 6.645], [4.832, 1.424, 2.983], [0.993, 5.461, 4.863], [1.682, 10.598, 7.252], [8.448, 2.912, 8.256], [9.542, 10.725, 7.209], [10.526, 1.812, 1.34], [0.278, 5.292, 9.192], [1.911, 10.272, 2.369]], "O": [[2.979, 1.4, 10.615], [3.074, 4.656, 7.578], [4.913, 6.531, 9.655], [2.32, 8.661, 5.243], [2.763, 3.999, 10.105], [9.479, 2.336, 5.772], [1.885, 1.455, 4.901], [2.053, 6.895, 10.757], [5.564, 4.195, 2.753], [5.649, 1.493, 0.149], [0.614, 2.099, 9.508], [10.48, 10.704, 4.476], [8.52, 0.544, 10.139], [4.924, 7.808, 3.809], [6.771, 0.735, 8.29], [9.481, 8.556, 9.383], [7.043, 8.744, 7.041], [0.422, 4.613, 1.47], [4.692, 7.555, 6.639], [4.019, 4.21, 5.093], [1.54, 7.574, 2.466], [9.695, 7.172, 1.202], [6.997, 9.601, 1.521], [0.872, 3.095, 6.855], [10.623, 2.902, 3.659], [3.773, 1.881, 8.082], [9.654, 9.853, 1.388], [7.011, 6.872, 1.142], [6.86, 8.932, 9.765], [7.681, 3.616, 0.59]]}}, "run_times": ["melt and quench on the learned potential PET-MAD-S 1.6 (with VASP's single points, to correct its pressure), 6 runs (98 to 102 atoms): 5,808 to 10,909 s each on 4 vCPUs (AMD EPYC).", "r²SCAN+rVV10 relaxation in VASP, 6 runs (98 to 102 atoms): 221 to 1,416 s each on 16 vCPUs (AMD EPYC, Intel Xeon).", "r²SCAN response to a field in VASP, 4 runs (98 to 102 atoms): 922 to 1,406 s each on 16 vCPUs (AMD EPYC, Intel Xeon).", "r²SCAN+rVV10 force constants in VASP, 4 runs (98 to 102 atoms): 556 to 882 s each on 16 vCPUs (AMD EPYC).", "r²SCAN+rVV10 elastic constants in VASP, 6 runs (98 to 102 atoms): 860 to 1,191 s each on 16 vCPUs (AMD EPYC, Intel Xeon).", "HSE06 levels in VASP, 4 runs (98 to 102 atoms): 140 to 197 s each on 16 vCPUs (AMD EPYC, Intel Xeon).", "r²SCAN optical spectrum in VASP, 4 runs (98 to 102 atoms): 536 to 744 s each on 16 vCPUs (AMD EPYC, Intel Xeon)."]}